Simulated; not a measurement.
{"formula": "ZrPd3Ge2", "space_group": "Pmc2_1", "property": "Bader charges", "method": {"name": "r²SCAN, with Bader's analysis of the density", "program": "our DFT code", "known_error": "In our tests on over 100 crystals, our DFT code's and VASP's mean charges of an element differed by 0.01 e in the median, and by about 0.3 e at most, in perchlorates, where our DFT code's match a calculation with all the electrons."}, "notes": ["Sites are numbered by element in the order of the structure's list, and are given only where an element's atoms differ by 0.05 e or more.", "A Bader charge is not an oxidation state: in a salt it's usually smaller, and in an alloy it also counts how the atoms share the space.", "Our own script averages the atoms' charges, and gives any maximum of the density on a bond between two like atoms of a non-metal or metalloid to those atoms.", "Electrons between the atoms, as in an electride, count as an atom's unless the density has a maximum there."], "structure": {"cell": {"a": 3.745, "b": 7.794, "c": 6.77}, "sites": [["Zr", "2a", 0, 0.0803, 0], ["Pd", "2a", 0, 0.3247, 0.4074], ["Pd", "2b", 0.5, 0.1713, 0.6875], ["Pd", "2b", 0.5, 0.3851, 0.0346], ["Ge", "2a", 0, 0.3939, 0.7623], ["Ge", "2b", 0.5, 0.1408, 0.3018]], "relaxed_in": "r²SCAN", "starting_structure": "a calculated one from the Alexandria database"}, "values": {"mean_charges_e": {"Zr": 1.67, "Pd": -0.5, "Ge": -0.09}, "charges_of_unlike_sites_e": {"Pd1": -0.43, "Pd2": -0.72, "Pd3": -0.34, "Ge1": 0.23, "Ge2": -0.4}, "mean_basin_volumes_Å3": {"Zr": 13.8, "Pd": 18.0, "Ge": 15.5}}, "ground_state": {"method": "r²SCAN", "program": "our DFT code", "energy_above_hull_meV_per_atom": 97, "magnetic_order": "none"}, "run_times": {"this_property": ["Our DFT code, r²SCAN single point with Bader charges (12 atoms, 480 k-points): 20 s on 16 vCPUs (AMD EPYC)."]}}